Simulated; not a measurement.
{"formula": "C17H13NO5", "space_group": "P-1", "property": "refractive index and optical absorption", "method": {"name": "r²SCAN+rVV10 by independent particles, moved to HSE06's gap, without excitons, local fields, phonons or spin–orbit coupling", "program": "dft", "known_error": "In our tests on three crystals of molecules or rare-gas atoms the refractive index was 6 to 9% too high, partly because their relaxed cells are denser than the measured ones."}, "notes": ["Local fields, which are strong in a molecule or a molecular ion, would lower the index most along its bonds, and can halve the birefringence, though they hardly changed a carbonate's.", "The onsets rest on HSE06's gap, which is too narrow in such crystals, and leave out excitons, which lower a real edge and so take back much of that error, or reverse it. In our two tests, that gap lay 0.3 and 0.4 eV above the measured edge of absorption.", "Coordinates of k are in the reciprocal axes of the conventional cell.", "The remaining notes are on the crystal's structure and ground state.", "In a crystal of molecules, the gap in r²SCAN+rVV10 was typically 35 to 45% narrower than by G₀W₀ in our tests."], "values": {"refractive_index_at_long_wavelengths": 1.94, "electronic_permittivity": 3.88, "refractive_index_at_589_nm": 2.12, "refractive_index_at_589_nm_by_polarisation": {"at 24° from b": 1.55, "at 8° from a": 1.97, "at 32° from c": 2.83}, "birefringence_at_long_wavelengths": 0.863, "birefringence_at_589_nm": 1.274, "abbe_number": 4.4, "onset_of_direct_absorption_at_1_per_μm_eV": 2.81, "onset_above_band_gap_eV": 0.07, "onset_of_direct_absorption_at_10_per_μm_eV": 3.01, "direct_absorption_at_589_nm_per_μm": 0, "efficiency_of_an_ideal_solar_cell_0.5_μm_thick_by_direct_absorption_percent": 4.6}, "structure": {"cell": {"a": 6.493, "b": 7.129, "c": 15.218, "alpha": 80.46, "beta": 78.42, "gamma": 74.09}, "sites": [["C", "2i", 0.0061, 0.0216, 0.2857], ["C", "2i", 0.008, 0.4674, 0.319], ["C", "2i", 0.0244, 0.6052, 0.1832], ["C", "2i", 0.0408, 0.3638, 0.4068], ["C", "2i", 0.0815, 0.6844, 0.0944], ["C", "2i", 0.0837, 0.2396, 0.957], ["C", "2i", 0.098, 0.7908, 0.4476], ["C", "2i", 0.1139, 0.1493, 0.573], ["C", "2i", 0.1298, 0.6842, 0.5323], ["C", "2i", 0.1626, 0.0357, 0.6524], ["C", "2i", 0.1926, 0.3914, 0.7827], ["C", "2i", 0.2209, 0.9601, 0.3034], ["C", "2i", 0.2575, 0.3064, 0.4294], ["C", "2i", 0.2652, 0.8469, 0.3828], ["C", "2i", 0.2996, 0.2408, 0.9207], ["C", "2i", 0.3601, 0.317, 0.8317], ["C", "2i", 0.4874, 0.7355, 0.8863], ["H", "2i", 0.0454, 0.1788, 0.0267], ["H", "2i", 0.1897, 0.815, 0.7918], ["H", "2i", 0.2483, 0.6847, 0.0664], ["H", "2i", 0.291, 0.6436, 0.5505], ["H", "2i", 0.3283, 0.9859, 0.6649], ["H", "2i", 0.3474, 0.0088, 0.2547], ["H", "2i", 0.348, 0.2512, 0.1152], ["H", "2i", 0.3706, 0.8544, 0.9198], ["H", "2i", 0.4292, 0.7996, 0.3978], ["H", "2i", 0.4238, 0.1794, 0.9629], ["H", "2i", 0.4454, 0.3422, 0.2365], ["H", "2i", 0.4691, 0.5947, 0.9242], ["H", "2i", 0.4741, 0.6797, 0.1972], ["O", "2i", 0.0297, 0.8614, 0.7906], ["O", "2i", 0.2031, 0.4775, 0.6955], ["O", "2i", 0.2812, 0.2009, 0.5134], ["O", "2i", 0.421, 0.3409, 0.3833], ["O", "2i", 0.4418, 0.7542, 0.7974], ["N", "2i", 0.1481, 0.5131, 0.2499]], "relaxed_in": "r²SCAN+rVV10", "starting_structure": "a measured one from the Crystallography Open Database"}, "ground_state": {"method": "r²SCAN+rVV10", "program": "dft", "energy_above_hull_meV_per_atom": 230, "magnetic_order": "none"}, "notes_on_the_results": {"notes": ["Every transition is moved up by 0.59 eV, which makes the least direct gap 2.81 eV, as in HSE06. The band gap in HSE06 is 2.74 eV, and without phonons nothing is absorbed between the two.", "The transition across r²SCAN+rVV10's least direct gap, at the zone-boundary point k = (0, 0.5, 0.5), is forbidden or nearly so: its Kane energy 2|p|²/m is under 0.01 eV. The first transition at that point whose mean Kane energy is 1 eV or more lies 0.19 eV higher.", "Some polarisation reaches 1 per μm at 2.81 eV, but from 3.41 to 3.66 eV none does, and only at 3.85 eV do they all. The first polarisation lies at 16° from c and the last at 23° from c, 24° apart. In between, the strongest absorption falls back to 0.00 per μm, at 3.54 eV.", "Up to 10 eV, the mean ε₂, smoothed by 0.1 eV, has 6 peaks, of which the lowest in energy and the most prominent are 15 at 3.1 eV, 1.7 at 4.5 eV, 2.8 at 5.2 eV and 3.4 at 6.1 eV.", "The mean indices, the absorption, its onsets and the efficiency are from n and k averaged over the three principal polarisations, whose permittivities are the eigenvalues of the complex tensor. The electronic permittivity is the mean of those eigenvalues in the static limit, and so needn't be the mean index squared.", "Sunlight (AM1.5G) offers 3.6 mA/cm² above the band gap of 2.74 eV, of which a film 500 nm thick on a mirror, with no reflection at its front, absorbs 2.1 by direct transitions. With only the radiative loss of a perfect absorber with that gap, a film's efficiency would be 4.6%.", "At photon energies where a polarisation has a negative ε₁ and an ε₂ under 0.05, it reflects light and hardly absorbs it, so its k counts as zero in the absorption, the onsets and the efficiency. That holds for a uniform film, and for these smeared lines, which have no far tails. Lines with tails could absorb much of that light, and so could a film of very fine grains, unless all three ε₁ are negative. Counting that k would raise the efficiency from 4.6 to 5.7%. Part of the solar current comes from photon energies at which a polarisation has a negative ε₁, and a flat face would reflect over 90% of its light. Leaving those k out would lower the efficiency from 4.6 to 4.0%."]}, "run_times": {"this_property": ["HSE06 single point with band energies (72 atoms, 16 k-points, bands at 4 k-points): 27 s on 32 vCPUs (AMD EPYC).", "r²SCAN+rVV10 single point with independent-particle optics (72 atoms, 30 k-points, 282 bands, k·p interpolation between the k-points): 2.2 min on 16 vCPUs (Intel Xeon).", "r²SCAN+rVV10 single point with independent-particle optics (72 atoms, 30 k-points, 1 k-point for the optics, 92 empty bands): 62 s on 16 vCPUs (Intel Xeon).", "Together these used 67 vCPU-minutes."]}}